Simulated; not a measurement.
{"formula": "Ba2Au6Ge", "space_group": "P-3m1", "property": "Bader charges", "method": {"name": "r²SCAN, with Bader's analysis of the density", "program": "our DFT code", "known_error": "In our tests on over 100 crystals, our DFT code's and VASP's mean charges of an element differed by 0.01 e in the median, and by about 0.3 e at most, in perchlorates, where our DFT code's match a calculation with all the electrons."}, "notes": ["A Bader charge is not an oxidation state: in a salt it's usually smaller, and in an alloy it also counts how the atoms share the space.", "Our own script averages the atoms' charges, and gives any maximum of the density on a bond between two like atoms of a non-metal or metalloid to those atoms.", "Electrons between the atoms, as in an electride, count as an atom's unless the density has a maximum there.", "The values leave out spin–orbit coupling."], "structure": {"cell": {"a": 6.398, "c": 5.954}, "sites": [["Ba", "2d", "1/3", "2/3", 0.1648], ["Au", "6i", 0.1792, 0.8208, 0.6802], ["Ge", "1a", 0, 0, 0]], "relaxed_in": "r²SCAN", "starting_structure": "a calculated one from the Alexandria database"}, "values": {"mean_charges_e": {"Ba": 1.35, "Au": -0.49, "Ge": 0.23}, "mean_basin_volumes_Å3": {"Ba": 23.8, "Au": 24.2, "Ge": 18.5}}, "ground_state": {"method": "r²SCAN", "program": "our DFT code", "energy_above_hull_meV_per_atom": 107, "magnetic_order": "none"}, "run_times": {"this_property": ["Our DFT code, r²SCAN single point with Bader charges (9 atoms, 486 k-points): 43 s on 4 vCPUs (Intel Xeon)."]}}